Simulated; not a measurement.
{"formula": "GaSbO3", "space_group": "Cc", "property": "effective masses", "method": {"name": "r²SCAN without spin–orbit coupling or phonons, as the bare bands' conductivity masses, averaged over each edge's carriers at 300 K", "program": "The DFT code and BoltzTraP2 26.3.1", "known_error": "We have no test on bands as narrow as its holes', whose masses depend strongly on the functional, and whose real carriers often hop as small polarons, while in our tests the electrons' masses of 12 semiconductors were 8% off HSE06's."}, "notes": ["A carrier's mass is the harmonic mean over directions.", "The distance to the next band is the least at one k-point, among the states within 0.1 eV of the edge.", "Spin–orbit coupling on its heavy atoms can change the masses markedly.", "Coordinates of k are in the reciprocal axes of the conventional cell.", "The remaining notes are on the crystal's structure and ground state.", "The gap in r²SCAN is typically 20 to 30% too narrow, by our tests."], "values": {"electron_mass_mₑ": 0.61, "electron_masses_by_direction_mₑ": {"at 13° from c": 0.48, "along b": 0.5, "at 13° from the normal to the bc plane": 1.1}, "electron_density_of_states_mass_mₑ": 0.64, "effective_density_of_conduction_states_at_300_K_per_cm3": 1.3e+19, "conduction_bottom_at": "zone-boundary point k = (1, 0, 0)", "distance_to_the_next_conduction_band_eV": 2.36, "hole_mass_mₑ": 3.0, "hole_masses_by_direction_mₑ": {"at 22° from c": 2.4, "at 12° from [101]": 3.3, "along b": 3.5}, "hole_density_of_states_mass_mₑ": 4.8, "effective_density_of_valence_states_at_300_K_per_cm3": 2.6e+20, "valence_top_at": "near k = (1, 0.33, 0)", "distance_to_the_next_valence_band_eV": 0.54}, "structure": {"cell": {"a": 10.311, "b": 5.577, "c": 5.549, "beta": 111.82}, "sites": [["Ga", "4a", 0, 0.1731, 0], ["Sb", "4a", 0.2072, 0.3154, 0.633], ["O", "4a", 0.0574, 0.085, 0.3465], ["O", "4a", 0.0766, 0.4371, 0.9093], ["O", "4a", 0.3078, 0.3545, 0.3731]], "relaxed_in": "r²SCAN", "starting_structure": "a calculated one from the Alexandria database"}, "ground_state": {"method": "r²SCAN", "program": "dft", "energy_above_hull_meV_per_atom": 67, "magnetic_order": "none"}, "run_times": {"this_property": ["r²SCAN single point with band energies, 2 runs (10 atoms, 60 k-points): 7 s (bands at 1 k-point) and 19 s (bands at 112 k-points) on 4 vCPUs (AMD EPYC).", "r²SCAN single point with band energies, 4 runs (10 atoms, 60 k-points): from 9 s (bands at 182 k-points) to 17 s (bands at 320 k-points) on 16 vCPUs (AMD EPYC), summing to 53 s.", "BoltzTraP2, band interpolation and Boltzmann transport (10 atoms, 3 bands, 548 irreducible k-points): 8 s on 4 vCPUs (AMD EPYC).", "Together these used 16 vCPU-minutes."]}}